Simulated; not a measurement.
{"formula": "AgBi5S8", "space_group": "F-43m", "property": "band gap under pressure", "method": {"name": "r²SCAN+rVV10, from cells of slightly less and more volume with the shape and atoms relaxed, at 0 K", "program": "dft", "known_error": "In our tests of r²SCAN on nine mostly stiff crystals without moments, the gap's dE/d ln V was on average 1.0 eV from the measured one and its dE/dP 7 meV per GPa, though a soft crystal's error per GPa can be many times that."}, "notes": ["The slopes leave out spin–orbit coupling, which can change them.", "The remaining notes are on the crystal's structure and ground state.", "r²SCAN+rVV10 puts Cu's and Ag's filled d levels too high, so such a compound's gap is typically 0.6 to 1.1 eV too narrow, and can close.", "With spin–orbit coupling a gap in r²SCAN+rVV10 is usually too narrow, so it needn't be nearer the real one than the gap without."], "caution": "Some of these results are doubtful; see the notes after them.", "structure": {"cell": {"a": 11.561}, "sites": [["Ag", "4a", 0, 0, 0], ["Bi", "4c", 0.25, 0.25, 0.25], ["Bi", "16e", 0.6295, 0.6295, 0.6295], ["S", "16e", 0.3829, 0.3829, 0.3829], ["S", "16e", 0.87, 0.87, 0.87]], "relaxed_in": "r²SCAN+rVV10", "starting_structure": "a calculated one from the Alexandria database"}, "values": {"gap_slope_with_pressure_meV_per_GPa": -11.4, "gap_slope_with_log_volume_eV": 0.67, "least_direct_gap_slope_with_log_volume_eV": 0.21, "hydrostatic_bulk_modulus_GPa": 58.2}, "ground_state": {"method": "r²SCAN+rVV10", "program": "dft", "energy_above_hull_meV_per_atom": 65, "band_gap_eV": 1.74, "band_gap_with_spin_orbit_eV": 1.19, "magnetic_order": "none"}, "notes_on_the_results": {"notes": ["With 2% less and more volume (steps of 0.02 in ln V), and the shape and atoms relaxed, the pressure changes by +1.22 and −1.11 GPa, which is a bulk modulus of 58.2 GPa.", "The r²SCAN+rVV10 gap changes by −15 meV when squeezed and by +11 meV when stretched, so dE/d ln V is 0.67 eV and dE/dP is −11.4 meV per GPa.", "The least direct gap changes by −6 meV when squeezed and by +3 meV when stretched, so its dE/d ln V is 0.21 eV and its dE/dP is −3.7 meV per GPa. The two sides differ, so that slope is rough.", "A slope of under 1 eV in the volume is within the method's error, so even its sign is unsure."]}, "run_times": {"this_property": ["r²SCAN+rVV10 relaxation in a fixed cell, 3 runs (14 atoms, 5×5×5 k-mesh): from 11 s (3 steps) to 17 s (4 steps) on 16 vCPUs (AMD EPYC), summing to 43 s.", "r²SCAN+rVV10 single point with band energies, 3 runs (14 atoms, 3×3×3 k-mesh, bands at 11 k-points): 12 to 15 s each on 4 vCPUs (AMD EPYC), summing to 42 s.", "Together these used 14 vCPU-minutes."]}}